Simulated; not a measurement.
{"formula": "Ti3O5F", "space_group": "P-1", "property": "dielectric response", "method": {"name": "r²SCAN+U (U = 1.4 eV on Ti) finite displacements for the vibrations and the Born charges, by forces and Berry phases, and HSE06 perturbation theory for the electronic permittivity, at 0 K, in its magnetic order", "program": "dft", "known_error": "In our tests of this method on magnetic insulators in which HSE06 gave a value, most of them with a U, the electronic permittivity was typically 5% from the measured one (12 crystals, whose mean errors reached 10%), and the static one typically 7% (15, many measured at room temperature, whose mean errors reached 21%)."}, "notes": ["Perturbation theory here doesn't take r²SCAN with spin, so the electronic permittivity is HSE06's, on the same structure.", "The indices and the reflectance, at normal incidence, hold well below the gap and above the vibrations, and the polarisability is by Clausius and Mossotti's relation. A single permittivity is a mean over directions, and the single index and the reflectance follow from the mean electronic permittivity. The principal indices are listed lowest first, and the birefringence is their spread.", "Tensors have x along a and y in the plane of a and b, and a Born tensor is that of the atom at its site's listed position, with a row for each direction of the field. An element's sites are numbered in the structure's order.", "The listed frequencies are harmonic, at Γ and transverse, with each degenerate set given once. Stability away from Γ wasn't calculated.", "The remaining notes are on the crystal's structure and ground state.", "The crystal's structure is within 0.1 Å of space group C2/m.", "r²SCAN+U can choose the wrong magnetic order, or give one to a crystal that really has none.", "A U can give moments to a compound with one d electron that really has none, as it does the metal SrVO₃, and VO₂, whose ions really pair.", "With a U, an order of the d orbitals can distort a crystal far more than it really does."], "caution": "Some of these results are doubtful; see the notes after them.", "values": {"static_permittivity": 42.6, "electronic_permittivity": 5.16, "ionic_permittivity": 37.4, "refractive_index": 2.27, "principal_refractive_indices": [2.088, 2.308, 2.408], "birefringence": 0.32, "reflectance_below_the_gap": 0.151, "electronic_polarisability_Å3_per_formula_unit": 13.6, "static_permittivity_tensor": [[38.5, -12.4, -9.6], [-12.4, 37.5, 3.8], [-9.6, 3.8, 51.8]], "electronic_permittivity_tensor": [[5.13, -0.22, -0.59], [-0.22, 5.13, -0.37], [-0.59, -0.37, 5.23]], "born_charges_e": [{"site": "Ti1", "mean": 4.09, "tensor": [[4.35, -1.22, -0.07], [-1.08, 5.41, -0.08], [-0.22, -0.22, 2.51]]}, {"site": "Ti2", "mean": 3.86, "tensor": [[4.11, -0.17, -0.79], [-0.26, 3.18, 0.19], [-1.25, -0.05, 4.31]]}, {"site": "Ti3", "mean": 6.0, "tensor": [[6.08, 0.55, -0.8], [0.38, 5.52, -0.39], [-0.22, -0.12, 6.42]]}, {"site": "Ti4", "mean": 5.75, "tensor": [[5.52, -1.0, -0.86], [-1.11, 5.67, -0.41], [-1.18, -0.55, 6.07]]}, {"site": "O1", "mean": -2.87, "tensor": [[-3.57, 1.65, 1.06], [1.62, -2.82, -0.06], [1.12, -0.01, -2.21]]}, {"site": "O2", "mean": -2.8, "tensor": [[-2.44, -0.83, -0.53], [-0.93, -1.94, -0.29], [-0.56, -0.39, -4.02]]}, {"site": "O3", "mean": -3.04, "tensor": [[-3.18, 0.77, 1.07], [0.89, -3.78, 0.68], [0.77, 0.6, -2.17]]}, {"site": "O4", "mean": -2.97, "tensor": [[-2.38, 1.12, 0.62], [1.14, -4.04, 0.73], [0.77, 0.69, -2.49]]}, {"site": "O5", "mean": -2.64, "tensor": [[-2.86, -1.16, -0.04], [-0.88, -1.79, -0.22], [0.2, 0.11, -3.26]]}, {"site": "F", "mean": -1.42, "tensor": [[-1.41, -0.4, -0.09], [-0.44, -1.11, -0.09], [-0.17, -0.19, -1.73]]}], "infrared_active_frequencies_cm-1": [120, 146, 169, 173, 209, 223, 241, 282, 290, 294, 303, 336, 346, 355, 378, 397, 404, 421, 428, 453, 464, 475, 498, 507, 612, 692, 766], "permittivity_that_each_adds": [0.87, 6.54, 0.34, 2.94, 2.73, 7.54, 4.72, 0.8, 0.76, 0.9, 3.87, 0.51, 0.21, 1.45, 0.21, 0.65, 0.03, 0.02, 0.34, 0.31, 0.72, 0.21, 0.1, 0.22, 0.28, 0.12, 0.03], "other_optical_frequencies_cm-1": [101, 124, 133, 190, 202, 239, 274, 297, 337, 355, 363, 372, 393, 403, 421, 431, 442, 480, 491, 521, 602, 658, 710, 795], "highest_polar_longitudinal_frequency_cm-1": 846}, "structure": {"cell": {"a": 5.543, "b": 5.564, "c": 7.338, "alpha": 71.07, "beta": 70.71, "gamma": 70.85}, "sites": [["Ti", "1a", 0, 0, 0], ["Ti", "1b", 0, 0, 0.5], ["Ti", "2i", 0.3256, 0.329, 0.1569], ["Ti", "2i", 0.3528, 0.3539, 0.6772], ["O", "2i", 0.0266, 0.6246, 0.677], ["O", "2i", 0.2437, 0.2372, 0.9602], ["O", "2i", 0.3029, 0.6944, 0.0007], ["O", "2i", 0.3641, 0.9751, 0.3276], ["O", "2i", 0.435, 0.4325, 0.3747], ["F", "2i", 0.1135, 0.1072, 0.6953]], "relaxed_in": "r²SCAN+U (U = 1.4 eV on Ti)", "starting_structure": "a calculated one from the Alexandria database"}, "ground_state": {"method": "r²SCAN+U", "program": "dft", "energy_above_hull_meV_per_atom": 20, "magnetic_order": "ferromagnetic", "kind_of_order_is_decided_in_this_method": false}, "notes_on_the_results": {"notes": ["Of the 37.4 that the ions add to the mean permittivity, 7.54 comes from the vibration at 223 cm⁻¹ (kinetic energy 69% O and 31% Ti), 6.54 from that at 146 cm⁻¹ (86% Ti) and 4.72 from that at 241 cm⁻¹ (53% O, 32% Ti and 15% F). The lowest vibration that adds 0.1 or more is at 120 cm⁻¹ (78% Ti and 14% O), and adds 0.87. The polar vibrations' mean frequency, weighted by what each adds and taken over inverse squares, is 206 cm⁻¹.", "The lowest optical vibration's kinetic energy is 97% Ti, and the highest one's 98% O.", "Where the gap without exact exchange is narrow or closed, as it is here, HSE06's electronic permittivity can be far off.", "The structure's symmetry forbids piezoelectricity.", "For comparison, the crystal was relaxed again and calculated wholly in PBEsol, with a U of 4 eV on Ti. Its volume there is 0.2% larger. Its gap on the k-mesh is then 1.66 eV. That gives a mean electronic permittivity of 5.55 and a static one of 34.6, with the lowest vibration at 117 cm⁻¹. That relaxation, and any run in PBEsol with phonons or Berry phases, count in this record's times, but not in its values.", "The remaining notes are on the crystal's structure and ground state.", "The crystal's relaxation began in space group C2/m with 18 atoms in the primitive cell, and didn't keep that symmetry.", "The crystal lies 20 meV per atom above another structure of this formula, one built by analogy with a form of V₃O₅F, in space group Pmn2_1.", "The magnetic order is undecided, since the lowest states are too close to rank with confidence.", "The gap depends on the order: in r²SCAN+U and on the same k-points, another state, with opposed spins and no net moment, has a gap that is 0.15 eV wider."]}, "run_times": {"this_property": ["r²SCAN+U finite-difference Γ-point phonons with their ground state (18 atoms, 120 k-points, spin-polarised): 16 min on 16 vCPUs (AMD EPYC).", "r²SCAN+U single point with Berry-phase polarisation, 55 runs (18 atoms, 245 k-points, spin-polarised): 33 to 92 s each on 16 vCPUs (AMD EPYC), summing to 55 min.", "HSE06 single point (18 atoms, 48 k-points, spin-polarised): 6.9 min on 16 vCPUs (AMD EPYC).", "HSE06 DFPT permittivity and Born charges with their ground state (18 atoms, 48 k-points, further k-points of its own for the field's response, spin-polarised): 7.4 min on 32 vCPUs (AMD EPYC).", "PBEsol+U single point, 4 runs (18 atoms, spin-polarised): from 13 s (36 k-points, light settings) to 40 s (48 k-points) on 4 vCPUs, summing to 83 s.", "PBEsol+U search for the lowest filling of the orbitals, 2 runs (18 atoms, 18 k-points, spin-polarised, light settings): 14 s to 2.4 min each on 4 vCPUs (Intel Xeon).", "PBEsol+U relaxation, 2 runs (18 atoms, spin-polarised): 20 s (48 k-points, 8 steps) and 29 s (245 k-points, 2 steps) on 16 vCPUs (AMD EPYC).", "PBEsol+U single point with band energies, 2 runs (18 atoms, 245 k-points, spin-polarised): 26 s (bands at 60 k-points) and 31 s (bands at 197 k-points) on 16 vCPUs.", "PBEsol+U DFPT Γ-point phonons, permittivity and Born charges with their ground state (18 atoms, 80 k-points, 672-point k-mesh for the field's response in a reduced basis, spin-polarised): 12 min on 32 vCPUs (Intel Xeon).", "Together these used 32 vCPU-hours."]}}